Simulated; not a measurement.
{"formula": "Ta4MnNi", "space_group": "I422", "property": "optical response and colour of a metal", "method": {"name": "r²SCAN", "program": "dft", "known_error": "In our tests on 21 metals, its reflectance near 633 nm missed the measured one by 4 percentage points in the median, but by 19 to 28 in copper, TiN and AuAl₂, and in an earlier test by 38 in VN."}, "notes": ["The spectrum is that of independent particles, without local fields or spin–orbit coupling. The free electrons' damping isn't calculated, but taken as 0.1 eV. The transitions between bands are smeared by 0.1 eV, and their lifetimes, which would smooth peaks and dips, are left out.", "A reflectance is a flat surface's at normal incidence, and the colour is that of its mirror reflection in daylight. They and ε are means over polarisations. The film is free-standing and has that mean ε, and the sunlight is AM1.5G. The sphere is far smaller than the wavelength, and a value for a range is a mean over photon energy.", "These are the figures of the magnetic order that is given, and can change much with that order. The plasma energy and colour can be far off if the moments are false.", "The lowest plasmon is taken as the first energy at which ε₁ rises through zero with an ε₂ under 2, or under 5 if that zero is sharp. The strongest peak of energy loss can lie far higher. Over 8 eV ε₁ often grazes zero, so the plasmon can be many eV wide, and another zero could have counted. Its energy hasn't been tested against measurement.", "The remaining notes are on the crystal's structure and ground state.", "r²SCAN can give a metal moments that are too large, or that the real one lacks, and can choose the wrong order."], "structure": {"cell": {"a": 6.201, "c": 4.936}, "sites": [["Ta", "8j", 0.1603, 0.6603, 0.25], ["Mn", "2a", 0, 0, 0], ["Ni", "2b", 0, 0, 0.5]], "relaxed_in": "r²SCAN", "starting_structure": "a guess, made by putting other elements into another crystal's structure, and relaxing or resizing it with learned potentials"}, "values": {"unscreened_plasma_energy_of_free_electrons_eV": 2.96, "least_unscreened_plasma_energy_over_polarisations_eV": 2.83, "polarisation_of_plasmon_and_onset": "along c", "lowest_plasmon_eV": 20.19, "interband_onset_eV": null, "reflectance_percent": {"450 nm": 53, "550 nm": 57, "633 nm": 60, "650 nm": 60}, "permittivity_at_633_nm": {"ε1": -2.5, "ε2": 27}, "interband_ε2": {"0.5 eV": 93, "0.75 eV": 64, "1 eV": 51, "1.25 eV": 40, "1.5 eV": 36, "2 eV": 26, "3 eV": 20, "5 eV": 13}, "plasmonic_quality_−ε1/ε2_at_633_nm": 0.09, "colour_CIELAB": {"L*": 80, "a*": 0, "b*": 3, "C*": 4}, "sunlight_absorbed_by_an_opaque_piece_percent": 38, "daylight_through_a_10_nm_film_percent": 18, "width_of_hyperbolic_range_eV": 0.0, "absorption_of_a_small_sphere_in_water_um2_per_um3": {"400 to 700 nm": 12, "700 to 1350 nm": 3.8}, "mean_interband_ε2_from_800_to_2500_nm": 53}, "ground_state": {"method": "r²SCAN", "program": "dft", "energy_above_hull_meV_per_atom": 83, "magnetic_order": "ferromagnetic"}, "notes_on_the_results": {"notes": ["The free electrons' plasma energy is 2.96 eV (2.8 across c and 3.2 along c). The plasmon is given for light polarised along c, where the crystal conducts best. That polarisation's ε₁ first rises through zero at 0.87 eV, but with an ε₂ of 50 that is too damped to count as a plasmon. The lowest zero that is sharp, or has little loss, is the plasmon at 20.19 eV.", "For light polarised along c, the ε₂ of the transitions between bands is already over 1 at 0.3 eV, the lowest energy that is looked at, so no onset is given. A clear window, in which it stays under 1 just above the plasmon, is looked for only where the plasmon lies under 5 eV.", "The absorption of a small sphere of it in water has no strong, clear peak between 0.5 and 5 eV, but rises to 41 μm² per μm³ by 5 eV. The sphere's plasmon needs ε₁ near −3.5 and a small ε₂.", "From 0.88 eV to 1.41 eV, ε₁ is negative for one polarisation and positive for another, and that is the widest of several such stretches. But to count as hyperbolic it has to be larger in size than ε₂ in both, and no such range is 0.05 eV wide. Within that stretch it comes nearest at 0.96 eV, where ε is −2.6 + 55i across c and 1.7 + 48i along c."]}, "run_times": {"this_property": ["r²SCAN single point with independent-particle optics (6 atoms, 10×10×10 k-mesh, 104 bands, k·p interpolation between the k-points, spin-polarised): 2.9 min on 4 vCPUs (Intel Xeon)."]}}